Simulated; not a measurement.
{"formula": "BaZrF6", "space_group": "Cmme", "property": "point defect", "of": {"defect": "K on Ba's site"}, "method": {"name": "HSE06 supercell at one k-point, with the atoms held where r²SCAN left them after a search in PBEsol, and corrected for its size", "program": "VASP 6.6.1, with our DFT code for the band gap and the permittivities, and pydefect 0.10.1 for the correction", "known_error": "Only two deep acceptors' levels were checked, which were 0.06 and 0.13 eV deeper than measured; it binds localised holes less deeply than our study in r²SCAN, by up to 2 eV in the widest gaps."}, "notes": ["Charges from +3 to −1 were calculated, in a supercell of 96 atoms whose images lie 10.9 Å apart. There, at one mean-value k-point, away from Γ, VASP relaxed 16 defect structures with PBEsol, and then, with r²SCAN, the best at each charge that the defect held. A relaxation stops, often at its first step in the second functional, once it is predicted to gain under 4 meV more in the first or 8 meV in the second, and that gain is counted. One that runs out of steps may have up to 50 meV left. The size correction (after Kumagai and Oba) uses a static permittivity of 8.8 to 13.8 by axis.", "Only the nearest neighbours are listed, so longer bonds may be left out.", "The remaining notes are on the crystal's structure and ground state.", "A real form can lie above another if it is made at high pressure or temperature. DFT can also misrank two forms, as r²SCAN puts rutile above anatase, and hcp Co above bcc.", "The gap of a halide in r²SCAN is typically 25 to 35% too narrow, by our tests."], "caution": "Some of these results are doubtful; see the notes after them.", "values": {"host_band_gap_eV": 8.72, "stable_charges": [0, -1], "further_charges_may_be_stable": true, "transition_levels": [{"charges": "0/-1", "above_valence_band_eV": 1.26, "below_conduction_band_eV": 7.46}]}, "structure": {"cell": {"a": 7.626, "b": 11.514, "c": 5.464}, "sites": [["Ba", "4g", 0, 0.25, 0.4377], ["Zr", "4a", 0.25, 0, 0], ["F", "8m", 0, 0.0658, 0.1586], ["F", "16o", 0.1924, 0.1265, 0.7518]], "relaxed_in": "r²SCAN", "starting_structure": "a measured one from the Crystallography Open Database"}, "ground_state": {"method": "r²SCAN", "program": "our DFT code", "energy_above_hull_meV_per_atom": 9, "magnetic_order": "none"}, "notes_on_the_results": {"notes": ["VASP then ran HSE06 on two of the defect's structures and on the perfect cell, with the atoms held. Those are the states that were stable in r²SCAN or might become so, and the hybrid hasn't tested any other charge. The valence-band top is the perfect cell's highest level, moved by r²SCAN's step from its k-point to the true top, and the gap of 8.7 eV is HSE06's by our DFT code.", "As the Fermi level rises through the gap, the defect's charge goes from 0 to −1. (0/−1) lies 1.26 eV above the valence-band top and 7.46 eV below the conduction-band bottom. No positive state was found to be stable in the gap (but no starting structure put a second hole into the first one's distortion).", "Counting from the valence-band top, the study from r²SCAN's energies, in the same gap, has (0/−1) at 2.52 eV. That study's energy at a charge of 0 isn't plain r²SCAN's, whose self-interaction tends to spread a carrier. The trapped hole's energy is taken from its orbital, as calculated in the same structure without that carrier.", "At a charge of −1, it has 10 F at 2.64 to 2.99 Å, where Ba had 10 F at 2.61 to 2.93 Å. At a charge of 0, with one unpaired electron and 95% of the atoms' spin on two F, it has 9 F at 2.54 to 2.95 Å, where Ba had 10 F at 2.61 to 2.93 Å (of which 1 F is now 3.33 Å away), and one F atom has moved 0.9 Å off its site.", "With self-interaction taken out, the study in r²SCAN traps a hole 2.52 eV from the valence-band top, at a charge of 0. Methods can differ by half an eV or more on such a carrier, even on one structure.", "HSE06 often makes so wide a gap too narrow, by a few tenths of an eV or, in the widest, by over 2 eV, so levels may lie further from one edge or both than is given, and one just inside the true gap may be missed.", "The remaining notes are on the crystal's structure and ground state.", "The crystal lies 9 meV per atom above another structure of this formula, a measured one (COD 2106543) in space group P2_1/c."]}, "run_times": {"this_property": ["Our DFT code, r²SCAN single point (16 atoms, 48 k-points): 11 s on 4 vCPUs (AMD EPYC).", "Our DFT code, HSE06 single point with band energies (16 atoms, 36 k-points, bands at 3 k-points): 67 s on 16 vCPUs (AMD EPYC).", "Our DFT code, r²SCAN single point with band energies (16 atoms, 90 k-points, bands at 4 k-points): 16 s on 4 vCPUs (AMD EPYC).", "Our DFT code, r²SCAN DFPT Γ-point phonons, permittivity and Born charges with their ground state (16 atoms, 48 k-points, further k-points of its own for the field's response): 29 s on 16 vCPUs (AMD EPYC).", "pydefect, finite-size charge corrections, 25 runs: 2 to 3 s each on 4 vCPUs (AMD EPYC), summing to 54 s.", "Its runs, timed or not, include those on the perfect crystal, and the semilocal search for the defect's structures."]}}